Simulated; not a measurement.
{"formula": "Li4Y3SbS8", "space_group": "R-3m", "property": "electric field gradients and quadrupole couplings", "method": {"name": "r²SCAN", "program": "dft", "known_error": "In our tests on 74 crystals, 83 quadrupole couplings of various elements lay typically 10% from the measured ones, and within 25% four times in five, though small ones can be far off."}, "notes": ["The gradients are for atoms at rest. Vzz is the tensor's principal value of largest size. A coupling is the size of eQVzz/h, for the isotope's tabulated quadrupole moment Q (Stone, IAEA, INDC(NDS)-0833, 2021). A site's number counts its element's sites in the structure's order.", "Spin–orbit coupling is left out, which can move the gradients at and beside Sb. In our tests it moved some heavy elements' by next to nothing, and Bi's in Bi₂Se₃ by over half.", "The remaining notes are on the crystal's structure and ground state.", "The gap in r²SCAN is typically 20 to 30% too narrow, by our tests."], "structure": {"cell": {"a": 7.823, "c": 18.525}, "sites": [["Li", "3a", 0, 0, 0], ["Li", "9e", 0.5, 0, 0], ["Y", "9d", 0.5, 0, 0.5], ["Sb", "3b", 0, 0, 0.5], ["S", "6c", 0, 0, 0.2498], ["S", "18h", 0.1666, 0.8334, 0.0832]], "relaxed_in": "r²SCAN", "starting_structure": "a calculated one from the Alexandria database"}, "values": {"sites": {"Li1": {"Vzz_1e21_V_per_m2": 0.02, "asymmetry": 0.0, "isotope": "7Li", "quadrupole_coupling_size_MHz": 0.02, "highest_NQR_line_MHz": 0.01}, "Li2": {"Vzz_1e21_V_per_m2": 0.024, "asymmetry": 0.01, "isotope": "7Li", "quadrupole_coupling_size_MHz": 0.024, "highest_NQR_line_MHz": 0.012}, "Y": {"Vzz_1e21_V_per_m2": 1.08, "asymmetry": 0.39}, "Sb": {"Vzz_1e21_V_per_m2": -1.13, "asymmetry": 0.0, "Vzz_axis": "along c", "isotope": "121Sb", "quadrupole_coupling_size_MHz": 14.8, "highest_NQR_line_MHz": 4.44}, "S1": {"Vzz_1e21_V_per_m2": -0.36, "asymmetry": 0.0, "isotope": "33S", "quadrupole_coupling_size_MHz": 0.608, "highest_NQR_line_MHz": 0.304}, "S2": {"Vzz_1e21_V_per_m2": 6.46, "asymmetry": 0.06, "isotope": "33S", "quadrupole_coupling_size_MHz": 10.8, "highest_NQR_line_MHz": 5.42}}}, "ground_state": {"method": "r²SCAN", "program": "dft", "energy_above_hull_meV_per_atom": 14, "magnetic_order": "none"}, "notes_on_the_results": {"notes": ["By Löwdin's projections, Sb's p orbital along the axis of Vzz holds 0.74 electrons, and the two across it 0.73 each on average. These counts move charge from anions to cations, so they compare only between sites with like neighbours, and to about 0.03 electron. In our tests an imbalance of under 0.2 electron followed the gradient poorly."]}, "run_times": {"this_property": ["r²SCAN single point with electric field gradients (16 atoms, 5×5×5 k-mesh): 30 s on 4 vCPUs (Intel Xeon).", "r²SCAN single point (16 atoms, 5×5×5 k-mesh): 23 s on 4 vCPUs (Intel Xeon).", "Together these used 3.5 vCPU-minutes."]}}